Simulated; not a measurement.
{"formula": "RbIn3Br4", "space_group": "Cmmm", "property": "band gap", "method": {"name": "HSE06, without phonons or spin–orbit coupling, but for the values that name the coupling", "program": "dft", "known_error": "In our tests on 31 oxides and halides of Zn, Cd, Ga, In, Ge, Sn or Sb, HSE06's gap was nearly always narrower than the measured one, by 0.55 eV on average."}, "notes": ["Coordinates of k are in the reciprocal axes of the conventional cell."], "structure": {"cell": {"a": 9.369, "b": 13.258, "c": 4.695}, "sites": [["Rb", "2a", 0, 0, 0], ["In", "2b", 0.5, 0, 0], ["In", "4f", 0.25, 0.25, 0.5], ["Br", "4h", 0.2552, 0, 0.5], ["Br", "4i", 0, 0.2522, 0]], "relaxed_in": "r²SCAN+rVV10", "starting_structure": "a calculated one from the Alexandria database"}, "values": {"band_gap_eV": 2.05, "gap_type": "direct", "valence_top_at": "Γ", "conduction_bottom_at": "Γ", "least_direct_gap_eV": 2.05, "band_gap_with_spin_orbit_eV": 2.02}, "ground_state": {"method": "r²SCAN+rVV10", "program": "dft", "energy_above_hull_meV_per_atom": 72, "band_gap_eV": 1.64, "magnetic_order": "none"}, "notes_on_the_results": {"notes": ["The valence bands are as high at the zone-boundary point k = (0, 1, 0.5), to within 0.01 eV.", "The gap with spin–orbit coupling is HSE06's, less the 0.03 eV that the coupling takes from the gap in r²SCAN on this structure."]}, "run_times": {"this_property": ["HSE06 single point with band energies (8 atoms, 45 k-points, bands at 4 k-points): 15 s on 16 vCPUs (Intel Xeon).", "r²SCAN single point, 2 runs (8 atoms): 8 s (32 k-points) and 19 s (120 k-points) on 4 vCPUs (Intel Xeon).", "r²SCAN single point with band energies, 2 runs (8 atoms, 32 k-points): 15 s (bands at 79 k-points) and 21 s (bands at 27 k-points) on 4 vCPUs (Intel Xeon).", "r²SCAN+SOC single point with band energies (8 atoms, 32 k-points, with a search for the band edges over many further k-points): 9 s on 16 vCPUs (Intel Xeon).", "Together these used 11 vCPU-minutes.", "Of these, the runs added for a study of the band edges with spin–orbit coupling (methods run: r²SCAN, r²SCAN+SOC) used 6.6 vCPU-minutes.", "A calculation may also rest on runs that weren't added for it."]}}